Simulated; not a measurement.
{"formula": "CrI2", "space_group": "C2/m", "property": "refractive index and optical absorption", "method": {"name": "r²SCAN+U+rVV10 by independent particles, moved to HSE06's gap, without excitons, local fields, phonons or spin–orbit coupling", "program": "dft", "known_error": "We have no test on magnets, and in our tests on 54 other crystals with direct gaps over 1.2 eV, it missed the refractive index measured below the gap by 3% on average."}, "notes": ["The onsets share the error of HSE06's gap. In our tests on 44 magnetic insulators of 3d metals, HSE06 missed the measured gap, mostly an edge of absorption, by 0.7 eV on average, and was usually too wide.", "The remaining notes are on the crystal's structure and ground state.", "In our tests on five chlorides and bromides, the gap in r²SCAN with a U was up to 1.5 eV too narrow.", "r²SCAN+U+rVV10 can choose the wrong magnetic order, or give one to a crystal that really has none."], "caution": "Some of these results are doubtful; see the notes after them.", "structure": {"cell": {"a": 7.546, "b": 3.946, "c": 7.519, "beta": 115.26}, "sites": [["Cr", "2a", 0, 0, 0], ["I", "4i", 0.2662, 0, 0.7567]], "relaxed_in": "r²SCAN+U+rVV10 (U = 1 eV on Cr)", "starting_structure": "a calculated one from the Materials Project"}, "values": {"refractive_index_at_long_wavelengths": 2.16, "electronic_permittivity": 4.65, "refractive_index_at_589_nm": 2.27, "refractive_index_at_589_nm_by_polarisation": {"at 18° from c": 2.12, "at 44° from a": 2.31, "along b": 2.37}, "birefringence_at_long_wavelengths": 0.209, "birefringence_at_589_nm": 0.246, "abbe_number": null, "onset_of_direct_absorption_at_1_per_μm_eV": 2.56, "onset_above_band_gap_eV": 0.12, "onset_of_direct_absorption_at_10_per_μm_eV": 3.8, "direct_absorption_at_589_nm_per_μm": 0, "efficiency_of_an_ideal_solar_cell_0.5_μm_thick_by_direct_absorption_percent": 9.9}, "ground_state": {"method": "r²SCAN+U+rVV10", "program": "dft", "energy_above_hull_meV_per_atom": 0, "magnetic_order": "antiferromagnetic"}, "notes_on_the_results": {"notes": ["Every transition is moved up by 1.30 eV, which makes the least direct gap 2.55 eV, as in HSE06. The band gap in HSE06 is 2.44 eV, and without phonons nothing is absorbed between the two.", "The transition across r²SCAN+U+rVV10's least direct gap is weak: its Kane energy 2|p|²/m is 0.10 eV, as a mean over polarisations. The first transition at that point whose mean Kane energy is 1 eV or more lies 1.90 eV higher.", "Some polarisation reaches 1 per μm at 2.55 eV, and at 2.66 eV all of them do, a spread of 0.11 eV. The first polarisation lies at 15° from a and the last along b, 90° apart.", "Up to 10 eV, the mean ε₂, smoothed, has peaks of 0.94 at 2.8 eV, 2.7 at 4.5 eV, 7.2 at 6.7 eV and 5.9 at 9.3 eV.", "The mean index rises by 0.2011 from 656 to 486 nm, for an Abbe number of 6.3, which doesn't count, since the crystal absorbs at or near those wavelengths.", "Sunlight (AM1.5G) offers 6.9 mA/cm² above the band gap of 2.44 eV, of which a film 500 nm thick on a mirror, with no reflection at its front, absorbs 5.0 by direct transitions. With only the radiative loss of a perfect absorber with that gap, a film's efficiency would be 9.9%. That is as uncertain as the absorption near the edge.", "The shift exceeds the gap that it corrects, so the strength of the absorption near the edge is uncertain. Where that absorption is strong, the index is uncertain too, even at long wavelengths. In a magnet one shift for all transitions is crude, and those within an ion's own shell, which colour many such crystals, are missing. Local fields would lower the index and the absorption most for light polarised perpendicular to its layers. In our tests on four layered semiconductors, that index less the one within the layers was 0.2 to 0.6 too high, so a large birefringence may be half the real one, and a small one many times too small or of the wrong sign. If p, d or f levels of I form a band edge, spin–orbit coupling mixes them, which can brighten a weak or forbidden transition, though not one that parity forbids, and can shrink the spread between polarisations.", "The remaining notes are on the crystal's structure and ground state.", "The lowest calculated mixture of competing phases rests on the fitted energy of Cr, with which that metal's compounds are usually off by 0.1 eV for each of its atoms, and seldom by over 0.3. Alloys and other metal-rich compounds of Cr are left out in r²SCAN+U+rVV10, and one of them might lower the mixture."]}, "run_times": {"this_property": ["HSE06 single point with band energies (6 atoms, 36 k-points, bands at 8 k-points, spin-polarised): 30 s on 16 vCPUs (Intel Xeon).", "r²SCAN+U+rVV10 single point with independent-particle optics, 2 runs (6 atoms, 200 k-points, spin-polarised): 18 s (1 k-point for the optics, 21 empty bands) and 3.8 min (46 empty bands) on 16 vCPUs (AMD EPYC).", "Together these used 74 vCPU-minutes."]}}